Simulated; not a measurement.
{"formula": "Sc2GeS", "space_group": "R-3m", "property": "optical response and colour of a metal", "method": {"name": "r²SCAN", "program": "dft", "known_error": "In our tests on 21 metals, its reflectance near 633 nm missed the measured one by 4 percentage points in the median, but by 19 to 28 in copper, TiN and AuAl₂, and in an earlier test by 38 in VN."}, "notes": ["The spectrum is that of independent particles, without local fields or spin–orbit coupling. The free electrons' damping isn't calculated, but taken as 0.1 eV. The transitions between bands are smeared by 0.1 eV, and their lifetimes, which would smooth peaks and dips, are left out.", "A reflectance is a flat surface's at normal incidence, and the colour is that of its mirror reflection in daylight. They and ε are means over polarisations. The film is free-standing and has that mean ε, and the sunlight is AM1.5G. The sphere is far smaller than the wavelength, and a value for a range is a mean over photon energy.", "The lowest plasmon is taken as the first energy at which ε₁ rises through zero with an ε₂ under 2, or under 5 if that zero is sharp. The strongest peak of energy loss can lie far higher. Over 8 eV ε₁ often grazes zero, so the plasmon can be many eV wide, and another zero could have counted. Its energy hasn't been tested against measurement."], "structure": {"cell": {"a": 3.78, "c": 18.884}, "sites": [["Sc", "6c", 0, 0, 0.2502], ["Ge", "3a", 0, 0, 0], ["S", "3b", 0, 0, 0.5]], "relaxed_in": "r²SCAN", "starting_structure": "a calculated one from the Alexandria database"}, "values": {"unscreened_plasma_energy_of_free_electrons_eV": 2.86, "least_unscreened_plasma_energy_over_polarisations_eV": 2.51, "polarisation_of_plasmon_and_onset": "across c", "lowest_plasmon_eV": 17.79, "interband_onset_eV": null, "reflectance_percent": {"450 nm": 38, "550 nm": 44, "633 nm": 43, "650 nm": 44}, "permittivity_at_633_nm": {"ε1": 4.6, "ε2": 14}, "interband_ε2": {"0.5 eV": 19, "0.75 eV": 14, "1 eV": 15, "1.25 eV": 16, "1.5 eV": 16, "2 eV": 14, "3 eV": 9.4, "5 eV": 7.0}, "colour_CIELAB": {"L*": 72, "a*": -2, "b*": 5, "C*": 5}, "sunlight_absorbed_by_an_opaque_piece_percent": 55, "daylight_through_a_10_nm_film_percent": 33, "width_of_hyperbolic_range_eV": 0.0, "absorption_of_a_small_sphere_in_water_um2_per_um3": {"400 to 700 nm": 17, "700 to 1350 nm": 6.4}, "mean_interband_ε2_from_800_to_2500_nm": 16}, "ground_state": {"method": "r²SCAN", "program": "dft", "energy_above_hull_meV_per_atom": 24, "magnetic_order": "none"}, "notes_on_the_results": {"notes": ["The free electrons' plasma energy is 2.86 eV (3.0 across c and 2.5 along c). The plasmon is given for light polarised across c, where the crystal conducts best. That polarisation's ε₁ first rises through zero at 0.79 eV, but with an ε₂ of 19 that is too damped to count as a plasmon. The lowest zero that is sharp, or has little loss, is the plasmon at 17.79 eV.", "For light polarised across c, the ε₂ of the transitions between bands is already over 1 at 0.3 eV, the lowest energy that is looked at, so no onset is given. A clear window, in which it stays under 1 just above the plasmon, is looked for only where the plasmon lies under 5 eV.", "At 633 nm, depending on the polarisation, it reflects 41% across c and 48% along c, a contrast of 7 points.", "The absorption of a small sphere of it in water has no strong, clear peak between 0.5 and 5 eV, but rises to 50 μm² per μm³ by 5 eV. The sphere's plasmon needs ε₁ near −3.5 and a small ε₂.", "From 6.11 eV to 6.78 eV, ε₁ is negative for one polarisation and positive for another, and that is the widest of several such stretches. But to count as hyperbolic it has to be larger in size than ε₂ in both, and no such range is 0.05 eV wide. Within that stretch it comes nearest at 6.29 eV, where ε is −1.3 + 7.6i across c and 1.1 + 6.7i along c."]}, "run_times": {"this_property": ["r²SCAN single point with independent-particle optics (4 atoms, 864 k-points, 34 empty bands): 9.8 min on 4 vCPUs (AMD EPYC)."]}}